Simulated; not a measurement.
{"formula": "Co2AuS4", "space_group": "Fd-3m", "property": "Mössbauer parameters", "of": {"nucleus": "197Au"}, "method": {"name": "r²SCAN", "program": "dft", "known_error": "In our tests on ten salts, and no alloy, its splittings missed the measured ones by 0.4 mm/s on average, and by as much where they were small."}, "notes": ["The parameters are for atoms at rest. They are calculated with harder PAW data than usual. Velocities are for the γ ray of 77.3 keV.", "The values leave out spin–orbit coupling."], "structure": {"origin_choice": 2, "cell": {"a": 9.663}, "sites": [["Co", "16c", 0, 0, 0], ["Au", "8b", 0.375, 0.375, 0.375], ["S", "32e", 0.2323, 0.2323, 0.2323]], "relaxed_in": "r²SCAN", "starting_structure": "a guess, made by putting other elements into another crystal's structure, and relaxing or resizing it with learned potentials"}, "values": {"sites": {"Au": {"isomer_shift_mm_per_s": null, "quadrupole_splitting_mm_per_s": 0}}}, "ground_state": {"method": "r²SCAN", "program": "dft", "energy_above_hull_meV_per_atom": 66, "magnetic_order": "none"}, "notes_on_the_results": {"notes": ["At Au the isomer shift comes out as +0.12 mm/s.", "By Löwdin's projections, Au's d orbitals hold 9.56 electrons. These counts move charge from anions to cations, so they compare only between sites with like neighbours, and to about 0.03 electron.", "The isomer shift is against a source in Pt, from the density at the nucleus by a straight line that is fitted to the measured shifts of 12 sites. It misses those by nearly a fifth of their range, so the shift isn't given as a value."]}, "run_times": {"this_property": ["r²SCAN single point with electric field gradients, 2 runs (14 atoms, 800 eV cutoff): 32 s (432 k-points) and 58 s (1,024 k-points) on 4 vCPUs (AMD EPYC).", "r²SCAN single point (14 atoms, 432 k-points): 14 s on 4 vCPUs (AMD EPYC).", "Together these used 6.9 vCPU-minutes."]}}